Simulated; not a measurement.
{"formula": "Hf3MnPt12", "space_group": "P4/mmm", "property": "Bader charges", "method": {"name": "r²SCAN, with Bader's analysis of the density", "program": "our DFT code", "known_error": "In our tests on over 100 crystals, our DFT code's and VASP's mean charges of an element differed by 0.01 e in the median, and by about 0.3 e at most, in perchlorates, where our DFT code's match a calculation with all the electrons."}, "notes": ["Sites are numbered by element in the order of the structure's list, and are given only where an element's atoms differ by 0.05 e or more.", "A Bader charge is not an oxidation state: in a salt it's usually smaller, and in an alloy it also counts how the atoms share the space.", "Our own script averages the atoms' charges, and gives any maximum of the density on a bond between two like atoms of a non-metal or metalloid to those atoms.", "Electrons between the atoms, as in an electride, count as an atom's unless the density has a maximum there.", "The values leave out spin–orbit coupling.", "The remaining notes are on the crystal's structure and ground state.", "r²SCAN can give a metal moments that are too large, or that the real one lacks, and can choose the wrong order."], "caution": "The crystal's structure or ground state is in some doubt; see the notes after the results.", "structure": {"cell": {"a": 3.99, "c": 15.904}, "sites": [["Hf", "1a", 0, 0, 0], ["Hf", "2g", 0, 0, 0.2558], ["Mn", "1b", 0, 0, 0.5], ["Pt", "1c", 0.5, 0.5, 0], ["Pt", "1d", 0.5, 0.5, 0.5], ["Pt", "2h", 0.5, 0.5, 0.2511], ["Pt", "4i", 0, 0.5, 0.1259], ["Pt", "4i", 0, 0.5, 0.3772]], "relaxed_in": "r²SCAN", "starting_structure": "a calculated one from the Alexandria database"}, "values": {"mean_charges_e": {"Hf": 2.0, "Mn": 1.11, "Pt": -0.59}, "charges_of_unlike_sites_e": {"Pt1": -0.66, "Pt2": -0.41, "Pt3": -0.64, "Pt4": -0.64, "Pt5": -0.55}, "mean_basin_volumes_Å3": {"Hf": 11.3, "Mn": 10.0, "Pt": 17.4}}, "ground_state": {"method": "r²SCAN", "program": "our DFT code", "energy_above_hull_meV_per_atom": 0, "magnetic_order": "ferromagnetic", "kind_of_order_is_decided_in_this_method": false}, "notes_on_the_results": {"notes": ["The remaining notes are on the crystal's structure and ground state.", "The magnetic order is undecided, since the lowest states are too close to rank with confidence."]}, "run_times": {"this_property": ["Our DFT code, r²SCAN single point with Bader charges (16 atoms, 1,152 k-points, spin-polarised): 2.6 min on 16 vCPUs (Intel Xeon)."]}}